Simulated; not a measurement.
{"formula": "DyRuAsO", "space_group": "P4/nmm", "property": "relaxed structure and formation energy", "method": {"name": "r²SCAN", "program": "our DFT code", "known_error": "On compounds of trivalent lanthanides with 4f in the core in our tests, it missed measured volumes by 1.5% and five formation enthalpies by 0.1 eV per atom on average. Its competing phases and elements may have used any of our builds. Put on one zero, their energies agreed within 0.13 meV per atom in nine of ten, but about one magnetic run in fifty ended in another state."}, "notes": ["A learned potential took the relaxation's first steps, and DFT finished it. No distortion of lower symmetry was looked for, except any that an order of spins or orbitals brings, so the crystal may be unstable against one.", "The hull is built from a list of measured and predicted phases of these elements, in the same method. Most of those were relaxed by a learned potential and then loosely by DFT, which in a few left the potential's cell as it was.", "The states at the Fermi level are averaged over about 0.1 eV.", "Our list of phases has no other structure of this formula, so none was compared.", "Dy is calculated as trivalent, with its 4f electrons held in the core, so their moment and levels are left out. Its PAW file is pslibrary's, regenerated with an added f projector that was set by agreement with VASP.", "Holding 4f in the core leaves false steps in formation energy from one lanthanide to the next. In our tests against measurement, and relative to La₂O₃, the sesquioxides in plain r²SCAN are bound too weakly by 0.4 eV for each Pr, 0.25 for Nd and 0.1 for Sm, and too strongly by up to 0.1 for Tb to Er and 0.2 for Tm. Gd's and Lu's, with 4f in the valence, are 0.15 and 0.2 too weak on that scale. The steps are smaller in alloys. The energy above the hull mostly cancels these steps. A frozen 4f shell overstates the lanthanides' contraction."], "values": {"formation_energy_eV_per_atom": -2.087, "energy_above_hull_meV_per_atom": 0, "band_gap_eV": 0.0, "states_at_fermi_level_per_eV_per_atom": 0.23, "unenhanced_sommerfeld_coefficient_mJ_per_K2_per_mol_of_atoms": 0.55, "density_g_per_cm3": 9.07, "volume_Å3_per_atom": 16.23, "magnetic_order_without_4f_moments": "none", "dimensions_of_bonding": 3, "is_polar": false, "nearest_neighbours_Å": {"Dy–O": 2.26, "Ru–As": 2.41}, "neighbours": {"Dy": "4 O at 2.26 Å and 4 As at 3.28 Å [1 more As at 3.73 Å]", "Ru": "4 As at 2.41 Å and 4 Ru at 2.84 Å [RuAs₄ tetrahedron]", "As": "4 Ru at 2.41 Å and 4 Dy at 3.28 Å", "O": "4 Dy at 2.26 Å"}, "shortest_distances_of_other_pairs_Å": {"Dy–Dy": 3.52, "Dy–Ru": 3.6}, "lowest_mixture_of_other_formulas": [{"formula": "Dy2O3", "space_group": "Ia-3", "share_of_atoms": 0.417, "formation_energy_eV_per_atom": -3.911, "structure_is_from": "the Materials Project"}, {"formula": "RuAs2", "space_group": "Pnnm", "share_of_atoms": 0.25, "formation_energy_eV_per_atom": -0.451, "structure_is_from": "the Materials Project"}, {"formula": "DyAs", "space_group": "Fm-3m", "share_of_atoms": 0.167, "formation_energy_eV_per_atom": -1.82, "structure_is_from": "the Materials Project"}, {"formula": "Ru", "share_of_atoms": 0.167}], "energy_above_that_mixture_meV_per_atom": -42}, "measured": ["Measured at 295 K: a = 4.017 Å and c = 8.033 Å (McGuire et al., Inorganic Chemistry, 2012; COD 4329931). The relaxed volume is 0.2% larger. In the measured cell, the relaxed fractional coordinates put every atom within 0.02 Å of its measured place.", "The calculation began from the structure of COD 4329932 (doi:10.1021/ic3010695).", "Measured: volume 16.20 Å³/atom (295 K, diffraction)."], "structure": {"origin_choice": 2, "cell": {"a": 4.015, "c": 8.054}, "sites": [["Dy", "2c", 0.25, 0.25, 0.3708], ["Ru", "2a", 0.75, 0.25, 0], ["As", "2c", 0.25, 0.25, 0.8343], ["O", "2b", 0.75, 0.25, 0.5]], "relaxed_in": "r²SCAN", "before_relaxation": {"source": "a measured one from the Crystallography Open Database", "space_group": "Pmmn", "origin_choice": 2, "cell": {"a": 4.008, "b": 4.02, "c": 8.005}, "sites": [["Dy", "2a", 0.25, 0.25, 0.1318], ["Ru", "2b", 0.25, 0.75, 0.5007], ["As", "2a", 0.25, 0.25, 0.6682], ["O", "2b", 0.25, 0.75, 0.991]]}}, "notes_on_the_results": {"notes": ["The crystal's relaxation began in space group Pmmn with 8 atoms in the primitive cell, and ended within 0.03 Å of the higher symmetry of space group P4/nmm.", "Through its 4 As and 4 O, Dy shares faces with 4 Dy, edges with 4 Dy and 4 Ru, and corners with 4 Dy and 8 Ru. Through its 4 As, Ru shares edges with 4 Dy and 4 Ru, and corners with 8 Dy and 4 Ru (Ru–As–Ru 113°).", "The formation energy is relative to hcp Dy (taken without spin, though weak 5d moments would lower that metal by about 20 meV per atom in r²SCAN with 4f frozen), hcp Ru, black As (not its usual form) and O₂ molecules.", "The relaxed crystal is itself among the listed phases, and the Materials Project or the COD lists a sample in its space group.", "No lower state came from starting with parallel spins.", "Its electrons could fill whole bands, but these overlap the next by at least 0.77 eV."]}, "run_times": {"relaxation_and_ground_state": ["The learned potential PET-OMat, first guess at the structure, which DFT may not use (8 atoms): 8 s on 4 vCPUs (Intel Xeon).", "Our DFT code, r²SCAN single point, 5 runs (8 atoms): from 8 s (216 k-points, light settings) to 13 s (648 k-points) on 4 vCPUs (AMD EPYC), summing to 52 s.", "Our DFT code, r²SCAN relaxation, 2 runs (8 atoms): 12 s (648 k-points, 6 steps) and 14 s (294 k-points, 7 steps) on 16 vCPUs (AMD EPYC).", "Our DFT code, r²SCAN single point with band energies (8 atoms, 384 k-points, bands at 160 k-points): 16 s on 4 vCPUs (AMD EPYC).", "Together these used 12 vCPU-minutes."]}}